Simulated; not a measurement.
{"formula": "Y6CrTe2", "space_group": "P-62m", "property": "relaxed structure and formation energy", "method": {"name": "r²SCAN+rVV10", "program": "dft"}, "notes": ["A learned potential took the relaxation's first steps, and DFT finished it. No distortion of lower symmetry was looked for, except any that an order of spins or orbitals brings, so the crystal may be unstable against one.", "The values with spin–orbit coupling rest on a further run, with no atom moved and the spins started along c. All the others leave it out.", "The hull is built from a list of measured and predicted phases of these elements, in the same method. Most of those were relaxed by a learned potential and then loosely by DFT, which in a few left the potential's cell as it was.", "In our tests the cohesive energies of 22 transition metals missed by 0.4 eV per atom on average, and a compound carries its elements' errors in proportion.", "The states at the Fermi level are averaged over about 0.1 eV.", "A label such as Y1 counts that element's sites, in the structure's order.", "Our list of phases has no other structure of this formula, so none was compared.", "r²SCAN+rVV10 can give a metal moments that are too large, or that the real one lacks, and can choose the wrong order.", "r²SCAN puts the magnetic metals Cr, Fe and Co too low in energy beside many of their compounds, so this crystal's energy above the hull may be too high."], "structure": {"cell": {"a": 8.28, "c": 4.208}, "sites": [["Y", "3f", 0.402, 0, 0], ["Y", "3g", 0.7558, 0, 0.5], ["Cr", "1a", 0, 0, 0], ["Te", "2d", "1/3", "2/3", 0.5]], "relaxed_in": "r²SCAN+rVV10", "before_relaxation": {"source": "a calculated one from the Alexandria database", "space_group": "P-62m", "cell": {"a": 8.301, "c": 4.194}, "sites": [["Y", "3f", 0.3965, 0, 0], ["Y", "3g", 0.7609, 0, 0.5], ["Cr", "1a", 0, 0, 0], ["Te", "2d", "1/3", "2/3", 0.5]]}}, "values": {"formation_energy_eV_per_atom": -0.674, "energy_above_hull_meV_per_atom": 44, "cohesive_energy_eV_per_atom": 4.54, "band_gap_eV": 0.0, "states_at_fermi_level_per_eV_per_atom": 0.62, "unenhanced_sommerfeld_coefficient_mJ_per_K2_per_mol_of_atoms": 1.46, "density_g_per_cm3": 5.59, "volume_Å3_per_atom": 27.76, "magnetic_order": "antiferromagnetic", "kind_of_order_is_decided_in_this_method": true, "net_moment_μB_per_formula_unit": 0.0, "formation_energy_with_spin_orbit_eV_per_atom": -0.67, "band_gap_with_spin_orbit_eV": 0.0, "states_at_fermi_level_with_spin_orbit_per_eV_per_atom": 0.62, "dimensions_of_bonding": 3, "is_polar": false, "nearest_neighbours_Å": {"Y–Cr": 2.92, "Y–Te": 3.19}, "neighbours": {"Y1": "4 Te at 3.29 Å, 1 Cr at 3.33 Å and 6 Y (4 at 3.59 and 2 at 3.61 Å)", "Y2": "2 Cr at 2.92 Å, 2 Te at 3.19 Å and 8 Y (2 at 3.50, 4 at 3.59 and 2 at 3.61 Å)", "Cr": "9 Y (6 at 2.92 and 3 at 3.33 Å) [tricapped trigonal prism]", "Te": "9 Y (3 at 3.19 and 6 at 3.29 Å)"}, "lowest_mixture_of_other_formulas": [{"formula": "Y8Te3", "space_group": "C2/m", "share_of_atoms": 0.815, "formation_energy_eV_per_atom": -0.882, "structure_is_from": "the Materials Project"}, {"formula": "Cr", "share_of_atoms": 0.111}, {"formula": "Y", "share_of_atoms": 0.074}], "energy_above_that_mixture_meV_per_atom": 44}, "notes_on_the_results": {"notes": ["Through its 4 Te, Y1 shares edges with 8 Y, and corners with 16 Y (Y–Te–Y 67 to 140°). Through its 2 Te, Y2 shares edges with 2 Y, and corners with 12 Y (Y–Te–Y 67 to 140°). That count leaves out Cr.", "The formation energy is relative to hcp Y (ferromagnetic in r²SCAN+rVV10, unlike the real metal; the moments lower that metal by about 40 meV per Y atom), antiferromagnetic bcc Cr and trigonal Te."], "on_the_method": {"known_error": "On compounds with a large volume per atom in our tests, it missed measured formation enthalpies by 0.06 eV per atom and volumes by 1.7% on average. Its competing phases and elements may have used any of our builds. Put on one zero, their energies agreed within 0.13 meV per atom in nine of ten, but about one magnetic run in fifty ended in another state."}}, "run_times": {"relaxation_and_ground_state": ["The learned potential PET-OMat, first guess at the structure, which DFT may not use (9 atoms): 8 s on 4 vCPUs (AMD EPYC).", "r²SCAN+rVV10 single point, 3 runs (9 atoms, spin-polarised): from 20 s (54 k-points) to 34 s (225 k-points, light settings) on 4 vCPUs (AMD EPYC), summing to 86 s.", "r²SCAN+rVV10 single point, 9 runs (spin-polarised): from 10 s (9 atoms, 324 k-points, light settings) to 77 s (36 atoms, 108 k-points, light settings) on 16 vCPUs (AMD EPYC), summing to 4.4 min.", "r²SCAN+rVV10 relaxation, 2 runs (spin-polarised): 58 s (18 atoms, 5×5×5 k-mesh, 6 steps) and 62 s (9 atoms, 225 k-points, 12 steps) on 16 vCPUs (AMD EPYC).", "r²SCAN+rVV10 single point with band energies (18 atoms, 6×6×6 k-mesh, bands at 58 k-points, spin-polarised): 80 s on 16 vCPUs (AMD EPYC).", "r²SCAN+rVV10 single point with density of states (18 atoms, 4×4×4 k-mesh, 8×8×8 k-mesh for the density of states, spin-polarised): 36 s on 16 vCPUs (AMD EPYC).", "r²SCAN+rVV10+SOC single point with density of states (18 atoms, 4×4×4 k-mesh, 8×8×8 k-mesh for the density of states): 1.9 min on 16 vCPUs (AMD EPYC).", "Together these used 2.8 vCPU-hours."]}}